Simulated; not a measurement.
{"formula": "HfMoGa", "space_group": "Imma", "property": "electric field gradients and quadrupole couplings", "method": {"name": "r²SCAN", "program": "dft", "known_error": "In our tests on 74 crystals, 83 quadrupole couplings of various elements lay typically 10% from the measured ones, and within 25% four times in five, though small ones can be far off."}, "notes": ["The gradients are for atoms at rest. Vzz is the tensor's principal value of largest size. A coupling is the size of eQVzz/h, for the isotope's tabulated quadrupole moment Q (Stone, IAEA, INDC(NDS)-0833, 2021).", "Spin–orbit coupling is left out, which can move the gradients at and beside Hf. In our tests it moved some heavy elements' by next to nothing, and Bi's in Bi₂Se₃ by over half."], "caution": "Some of these results are doubtful; see the notes after them.", "values": {"sites": {"Hf": {"Vzz_1e21_V_per_m2": -7.88, "asymmetry": 0.0, "isotope": "177Hf", "quadrupole_coupling_size_MHz": 642, "highest_NQR_line_MHz": 138}, "Mo": {"Vzz_1e21_V_per_m2": 3.54, "asymmetry": 0.44, "isotope": "95Mo", "quadrupole_coupling_size_MHz": 1.88, "highest_NQR_line_MHz": 0.546}, "Ga": {"Vzz_1e21_V_per_m2": 10.7, "asymmetry": 0.72, "Vzz_axis": "at 29° to its shortest bond (to Ga)", "isotope": "69Ga", "quadrupole_coupling_size_MHz": 44.2, "highest_NQR_line_MHz": 23.9}}}, "structure": {"cell": {"a": 5.243, "b": 5.267, "c": 7.49}, "sites": [["Hf", "4e", 0, 0.25, 0.6187], ["Mo", "4c", 0.25, 0.25, 0.25], ["Ga", "4a", 0, 0, 0]], "relaxed_in": "r²SCAN", "starting_structure": "a calculated one from the Alexandria database"}, "ground_state": {"method": "r²SCAN", "program": "dft", "energy_above_hull_meV_per_atom": 60, "magnetic_order": "none"}, "notes_on_the_results": {"notes": ["By Löwdin's projections, Ga's p orbital along the axis of Vzz holds 0.69 electrons, and the two across it 0.91 each on average. These counts move charge from anions to cations, so they compare only between sites with like neighbours, and to about 0.03 electron. In our tests such counts followed large changes of a gradient, but not always those of about 10%.", "At Hf and Mo, a coarser mesh of k-points may change the gradient by up to a quarter, or by 0.04 × 10²¹ V/m² where it is small."]}, "run_times": {"this_property": ["r²SCAN single point with electric field gradients (6 atoms, 16×16×16 k-mesh): 21 s on 16 vCPUs (AMD EPYC).", "r²SCAN single point with electric field gradients (6 atoms, 12×12×12 k-mesh): 32 s on 4 vCPUs (AMD EPYC).", "r²SCAN single point (6 atoms, 10×10×10 k-mesh): 22 s on 4 vCPUs (AMD EPYC).", "Together these used 9.2 vCPU-minutes."]}}